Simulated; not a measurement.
{"material": "amorphous SiO₂/largely crystalline HfO₂ with an oxide layer of C, at 3.6×10¹⁴ cations/cm²", "family": "thinner and thicker dipole layers between amorphous silica and largely crystalline hafnia", "design": {"dopant": "C", "codopant": null, "share": 50, "cations": 4}, "added_cations_1e14_per_cm2": {"C": 3.63}, "method": "Learned potentials made this structure. NEP89 quenched the two films, and PET-MAD relaxed them, and then, with every mass set to 25 u, melted the middle of the stack at 5000 K, held it at 3200 K for 4.5 ps, cooled it to 1400 K in 9 ps and then to 100 K, and relaxed it. r²SCAN at 500 eV (PAW, Γ point, dipole correction) then relaxed it for up to 12 steps, towards 0.12 eV/Å. Atoms tagged 0 stayed where the potentials put them, and those tagged 2 moved as one body. The undoped stacks' and crystalline oxides' values were calculated beforehand in the DFT code, with the same PAW files. A threshold shift is the vacuum step of a blank, which is the same stack with a layer of HfO₂, less this stack's. In trials with C alone, at eight cations a cell, no chain of bonds joined the silica to the hafnia in 12 of 16 cells. The shift of such a cell is that of two separate faces with the oxide between them, and not of a bonded gate stack. About half of the carbon was free CO₂. The blank's layer has as many cations as this one. What HSE06 adds to the blank is taken from a blank with eight. No cell was tested for whether bonds still join the silica to the hafnia.", "check_against_measurements": "At this dose the method failed its check. With La, Al and Y, mean shifts from the blank were 0.165 V off, where predicting no shift gives 0.166, though the three came out in the measured order. From the stack with no layer, which wasn't the check's zero, they were 0.05 V off. The measured values were interpolated or scaled from other doses, and the other elements and quantities are unchecked at this one. No measured shift was compared for C.", "limits": "There is no silicon channel, gate metal or fixed charge, and the layer was put at the interface by hand. The potentials have no explicit long-range electrostatics. PET-MAD's energies favour large dipoles more than r²SCAN's do, so it probably exaggerates differences between layers. The slab's free faces can set its gap. The melt's height is fixed by an assumed volume for each oxide, which the added thickness mostly repeats.", "note": "This is one small glass. Its step scatters from glass to glass by 0.6 to 1.2 V, depending on the layer, so only the mean of many is a prediction. A state's shares are as the DFT code divides it among the atoms, and another division would give other shares.", "zero_of_the_shifts": "The blank only adds HfO₂ to HfO₂, which should shift nothing, yet its vacuum step lies 0.21 ± 0.05 V from that of the stack with no layer, for an unknown cause. So the zero of these shifts is unsure by about that much, and those from the blank were mostly more negative than the measured ones.", "r2SCAN": {"vacuum_step_hafnia_less_silica_eV": 0.712, "slab_gap_eV": 3.572, "highest_filled_state_shares": {"O": 0.95, "Si": 0.0, "Hf": 0.05, "C": 0.0}, "lowest_empty_state_shares": {"O": 0.72, "Si": 0.27, "Hf": 0.0, "C": 0.01}, "threshold_shift_V": -2.103, "largest_force_left_eV_per_angstrom": 0.081, "dopants": {"C": {"effective_coordination_number": 2.44, "oxygen_bond_angstrom": 1.217, "share_of_its_oxygens_on_Si": 0.2, "share_of_its_oxygens_on_Hf": 0.6}}, "Si_O_Si_bridges": 47, "oxygens_on_one_Si": 2, "O_O_bonds": 0}, "structure_from_the_learned_potentials": {"cell_angstrom": [10.5, 10.5, 29.0], "elements": "O O O O O O O O O O Si O O Si O Si O Si Si Si O O Si O Si Si O O O O O O O O O Si Si Si Si O O O O Si Si Si Si O O O O O O Si O Si Si Si O Si Si O O O Si O O O O O O O O O Hf O O Hf O O O O Hf Hf O Hf Hf O O O O O O O Hf Hf Hf O O O Hf O O O O Hf O O O O O Hf Hf O O O O Hf O O O Hf Hf O O Hf Hf O O O Hf O Hf O O Hf Hf O Hf O Hf O O O O O O C O O C C C O O O", "tags": "111111010110011001101100110001111110100000001100101011010100010101000000212212122222111121121111122112211112221212222211212122112222211111212211111111111111", "positions_angstrom": [[1.903, 5.439, 12.521], [4.363, 6.64, 13.002], [9.509, 10.246, 11.02], [1.435, 0.399, 10.026], [10.17, 4.842, 11.123], [0.027, 3.762, 13.542], [4.453, 9.65, 6.999], [9.581, 1.07, 13.315], [8.537, 1.467, 6.55], [8.676, 6.967, 11.032], [3.518, 5.511, 12.142], [7.376, 3.233, 5.237], [0.946, 4.693, 7.239], [3.912, 2.502, 12.557], [5.656, 10.477, 10.718], [6.876, 3.673, 9.161], [5.668, 2.308, 6.762], [5.813, 0.058, 12.314], [1.721, 1.945, 10.434], [7.638, 4.477, 6.278], [7.612, 4.649, 10.229], [6.949, 2.121, 9.701], [7.037, 1.801, 6.023], [3.736, 7.984, 9.058], [0.236, 2.187, 13.205], [10.443, 10.299, 9.722], [4.227, 7.091, 6.651], [0.634, 2.072, 6.831], [2.06, 8.692, 7.132], [9.145, 8.802, 13.066], [4.247, 4.075, 12.441], [3.77, 5.855, 10.564], [7.37, 0.189, 12.643], [0.711, 2.236, 11.671], [9.83, 6.293, 13.248], [10.15, 5.696, 7.263], [8.673, 7.297, 12.643], [1.544, 3.213, 7.568], [5.978, 0.838, 9.41], [6.539, 0.26, 5.646], [0.088, 8.867, 8.965], [5.784, 6.479, 8.628], [7.687, 3.846, 7.776], [4.573, 2.698, 7.888], [5.615, 7.62, 12.56], [4.733, 6.94, 9.791], [0.469, 8.68, 7.383], [9.09, 5.178, 6.138], [5.657, 7.589, 10.942], [5.279, 3.87, 8.803], [5.271, 9.172, 12.98], [10.352, 9.984, 6.607], [3.152, 2.077, 11.198], [8.921, 10.315, 12.516], [9.738, 0.863, 8.738], [0.267, 5.109, 12.616], [5.798, 6.813, 7.021], [8.982, 5.562, 10.259], [4.536, 1.378, 8.844], [9.944, 0.983, 7.137], [3.575, 8.362, 7.469], [7.094, 7.177, 13.104], [6.461, 5.6, 6.192], [3.085, 2.522, 13.991], [6.073, 9.755, 6.862], [5.086, 1.427, 12.828], [9.519, 5.755, 8.756], [6.605, 8.215, 6.71], [3.15, 3.108, 7.228], [6.627, 10.364, 8.278], [1.504, 2.949, 9.156], [10.481, 7.232, 6.866], [4.661, 1.364, 21.945], [1.211, 7.695, 18.07], [1.159, 8.085, 23.335], [1.156, 9.339, 21.752], [9.286, 6.659, 16.235], [6.408, 5.501, 22.234], [7.012, 6.817, 16.321], [1.161, 6.614, 21.947], [6.407, 4.126, 23.705], [8.155, 9.341, 21.752], [9.909, 5.502, 22.235], [4.661, 2.834, 23.336], [4.584, 7.686, 18.069], [1.158, 3.83, 19.607], [9.906, 1.292, 18.521], [9.974, 5.234, 20.078], [8.158, 6.617, 21.945], [8.161, 0.008, 18.144], [2.899, 2.693, 19.811], [1.162, 4.088, 21.755], [6.472, 7.974, 19.709], [6.418, 0.002, 20.085], [2.899, 6.516, 18.475], [1.168, 9.108, 19.59], [2.9, 1.274, 18.329], [2.911, 1.686, 23.762], [2.908, 4.127, 23.713], [1.112, 10.485, 18.133], [8.16, 3.875, 19.633], [9.904, 1.687, 23.762], [2.911, 6.938, 23.763], [6.329, 5.231, 20.081], [4.69, 10.483, 18.108], [6.258, 6.44, 18.371], [1.184, 5.213, 18.119], [6.408, 9.378, 23.71], [8.159, 1.369, 21.936], [4.659, 6.616, 21.943], [2.914, 0.009, 20.018], [9.906, 0.251, 22.236], [4.652, 3.82, 19.61], [6.408, 6.935, 23.762], [9.909, 6.937, 23.761], [4.665, 9.34, 21.75], [4.656, 4.089, 21.754], [2.908, 0.252, 22.235], [2.906, 7.973, 19.91], [9.907, 2.713, 19.948], [1.158, 1.364, 21.952], [4.65, 9.115, 19.572], [4.66, 8.085, 23.334], [9.896, 10.496, 20.105], [2.909, 9.378, 23.704], [8.159, 2.835, 23.331], [6.415, 1.294, 18.484], [6.417, 2.71, 19.917], [8.159, 4.093, 21.749], [6.413, 1.684, 23.759], [8.158, 8.086, 23.336], [9.907, 4.129, 23.706], [6.411, 0.249, 22.234], [2.912, 5.232, 20.084], [1.092, 2.442, 18.062], [10.033, 6.464, 18.394], [8.168, 9.142, 19.607], [8.314, 7.846, 17.788], [1.159, 2.837, 23.339], [4.7, 2.432, 18.074], [2.91, 5.499, 22.239], [9.904, 9.378, 23.707], [9.868, 7.968, 19.787], [4.628, 5.203, 18.111], [2.817, 1.487, 15.955], [8.179, 2.469, 18.098], [8.141, 5.36, 18.296], [6.915, 3.361, 14.789], [2.858, 6.636, 16.025], [6.694, 2.482, 15.515], [2.627, 7.631, 15.458], [8.195, 7.11, 16.664], [2.386, 1.817, 14.869], [2.4, 8.604, 14.892], [1.166, 1.542, 14.455], [7.124, 4.225, 14.046]]}, "structure_after_r2SCAN": {"cell_angstrom": [10.5, 10.5, 29.0], "elements": "O O O O O O O O O O Si O O Si O Si O Si Si Si O O Si O Si Si O O O O O O O O O Si Si Si Si O O O O Si Si Si Si O O O O O O Si O Si Si Si O Si Si O O O Si O O O O O O O O O Hf O O Hf O O O O Hf Hf O Hf Hf O O O O O O O Hf Hf Hf O O O Hf O O O O Hf O O O O O Hf Hf O O O O Hf O O O Hf Hf O O Hf Hf O O O Hf O Hf O O Hf Hf O Hf O Hf O O O O O O C O O C C C O O O", "tags": "111111010110011001101100110001111110100000001100101011010100010101000000212212122222111121121111122112211112221212222211212122112222211111212211111111111111", "positions_angstrom": [[1.948, 5.397, 12.478], [4.395, 6.612, 12.977], [9.519, 10.252, 11.018], [1.445, 0.39, 9.998], [10.192, 4.83, 11.096], [0.022, 3.776, 13.497], [4.453, 9.65, 6.999], [9.553, 1.095, 13.288], [8.537, 1.467, 6.55], [8.703, 6.966, 11.024], [3.56, 5.49, 12.113], [7.376, 3.233, 5.237], [0.946, 4.693, 7.239], [3.927, 2.511, 12.471], [5.646, 10.476, 10.711], [6.876, 3.673, 9.161], [5.668, 2.308, 6.762], [5.801, 0.038, 12.313], [1.733, 1.934, 10.418], [7.638, 4.477, 6.278], [7.622, 4.644, 10.225], [6.949, 2.12, 9.692], [7.037, 1.801, 6.023], [3.736, 7.984, 9.058], [0.212, 2.202, 13.179], [10.445, 10.299, 9.723], [4.227, 7.091, 6.651], [0.634, 2.072, 6.831], [2.06, 8.692, 7.132], [9.125, 8.816, 13.049], [4.331, 4.063, 12.342], [3.779, 5.858, 10.536], [7.359, 0.218, 12.606], [0.736, 2.208, 11.659], [9.912, 6.321, 13.196], [10.15, 5.696, 7.263], [8.709, 7.294, 12.645], [1.544, 3.213, 7.568], [5.978, 0.838, 9.41], [6.539, 0.26, 5.646], [0.088, 8.867, 8.965], [5.784, 6.479, 8.628], [7.687, 3.846, 7.776], [4.573, 2.698, 7.888], [5.652, 7.59, 12.561], [4.742, 6.949, 9.794], [0.469, 8.68, 7.383], [9.09, 5.178, 6.138], [5.672, 7.592, 10.935], [5.279, 3.87, 8.803], [5.306, 9.142, 12.976], [10.352, 9.984, 6.607], [3.191, 2.082, 11.102], [8.908, 10.325, 12.509], [9.738, 0.863, 8.738], [0.31, 5.109, 12.581], [5.798, 6.813, 7.021], [8.994, 5.559, 10.264], [4.536, 1.378, 8.844], [9.944, 0.983, 7.137], [3.575, 8.362, 7.469], [7.128, 7.118, 13.064], [6.461, 5.6, 6.192], [2.926, 2.613, 13.762], [6.073, 9.755, 6.862], [5.035, 1.392, 12.826], [9.519, 5.755, 8.756], [6.605, 8.215, 6.71], [3.15, 3.108, 7.228], [6.627, 10.364, 8.278], [1.504, 2.949, 9.156], [10.481, 7.232, 6.866], [4.513, 1.722, 21.556], [1.058, 8.07, 17.665], [1.011, 8.443, 22.945], [1.008, 9.697, 21.362], [9.084, 7.131, 15.774], [6.26, 5.858, 21.845], [6.814, 7.268, 15.931], [1.013, 6.972, 21.558], [6.259, 4.484, 23.315], [8.007, 9.699, 21.362], [9.76, 5.86, 21.845], [4.512, 3.191, 22.947], [4.422, 8.059, 17.679], [1.015, 4.201, 19.214], [9.766, 1.665, 18.143], [9.818, 5.601, 19.664], [8.01, 6.974, 21.555], [8.031, 0.387, 17.773], [2.753, 3.062, 19.466], [1.014, 4.446, 21.365], [6.324, 8.329, 19.322], [6.279, 0.349, 19.698], [2.744, 6.887, 18.101], [1.007, 9.463, 19.209], [2.766, 1.622, 18.031], [2.762, 2.044, 23.373], [2.76, 4.485, 23.324], [0.973, 10.854, 17.766], [8.012, 4.252, 19.225], [9.756, 2.045, 23.372], [2.762, 7.295, 23.373], [6.193, 5.595, 19.675], [4.545, 10.847, 17.77], [6.101, 6.82, 17.981], [1.026, 5.586, 17.717], [6.26, 9.735, 23.32], [8.011, 1.727, 21.547], [4.511, 6.974, 21.554], [2.76, 0.347, 19.658], [9.758, 0.609, 21.846], [4.511, 4.19, 19.226], [6.259, 7.293, 23.372], [9.76, 7.295, 23.371], [4.516, 9.698, 21.36], [4.508, 4.446, 21.364], [2.76, 0.609, 21.845], [2.747, 8.324, 19.53], [9.761, 3.08, 19.548], [1.01, 1.722, 21.562], [4.504, 9.462, 19.206], [4.512, 8.443, 22.945], [9.752, 10.851, 19.713], [2.761, 9.736, 23.314], [8.01, 3.193, 22.941], [6.265, 1.648, 18.102], [6.285, 3.076, 19.518], [8.01, 4.451, 21.359], [6.265, 2.042, 23.37], [8.01, 8.444, 22.946], [9.759, 4.487, 23.316], [6.263, 0.606, 21.844], [2.755, 5.593, 19.686], [0.976, 2.81, 17.668], [9.874, 6.837, 17.993], [8.017, 9.513, 19.234], [8.144, 8.238, 17.403], [1.01, 3.195, 22.949], [4.547, 2.809, 17.706], [2.761, 5.857, 21.85], [9.755, 9.736, 23.318], [9.711, 8.318, 19.389], [4.476, 5.576, 17.721], [2.933, 1.578, 15.735], [8.04, 2.863, 17.674], [7.994, 5.738, 17.872], [6.754, 2.592, 15.006], [2.661, 6.986, 15.58], [6.409, 1.675, 15.644], [2.4, 7.983, 15.032], [8.006, 7.552, 16.266], [2.361, 1.886, 14.719], [2.156, 8.952, 14.454], [1.124, 1.574, 14.437], [7.069, 3.476, 14.338]]}, "run_times": ["melt and quench of 2 cells with the learned potential PET-MAD, 64 runs (156 atoms): 2,138 to 4,787 s each on 4 vCPUs (AMD EPYC, Intel Xeon).", "r²SCAN relaxation, 121 runs (156 atoms): 128 to 679 s each on 16 vCPUs (AMD EPYC, Intel Xeon).", "HSE06 single point, 3 runs (156 atoms): 426 to 552 s each on 16 vCPUs (AMD EPYC)."]}